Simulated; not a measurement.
{"formula": "Cs2PbO3", "space_group": "Cmcm", "property": "lattice thermal conductivity", "of": {"temperature_K": 600}, "method": {"name": "the phonons' Boltzmann equation by relaxation times, with three-phonon and isotope scattering, and wave-like tunnelling between branches, on forces from r²SCAN", "program": "The DFT code and phono3py 4.13, with our own scripts for the force constants", "known_error": "In our tests near 300 K, some in PBEsol, crystals that were too anharmonic for this method or had imaginary modes came out at 0.3 to 4 times the measured value."}, "notes": ["The crystal is taken as perfectly ordered, and any mixing of its elements on one kind of site, as in a solid solution, would usually lower the conductivity, and greatly if their masses differ widely.", "Wavevectors q are in the reciprocal axes of the conventional cell.", "The vibrations are calculated without spin–orbit coupling, which can shift them with such heavy atoms.", "The remaining notes are on the crystal's structure and ground state.", "The gap in r²SCAN is typically 20 to 30% too narrow, by our tests."], "caution": "Some of these results are doubtful; see the notes after them.", "values": {"conductivity_W_per_m_K": null}, "structure": {"cell": {"a": 11.377, "b": 7.846, "c": 6.087}, "sites": [["Cs", "8g", 0.1627, 0.146, 0.25], ["Pb", "4c", 0, 0.5888, 0.25], ["O", "4c", 0, 0.8489, 0.25], ["O", "8e", 0.3757, 0, 0]], "relaxed_in": "r²SCAN", "starting_structure": "a calculated one from the Materials Project"}, "ground_state": {"method": "r²SCAN", "program": "dft", "energy_above_hull_meV_per_atom": 0, "magnetic_order": "none"}, "notes_on_the_results": {"notes": ["The conductivity isn't settled, since the fitted force constants give imaginary phonons, among them one of 4i cm⁻¹ at the zone-boundary point q = (1, 0, 0) (in the Brillouin zone of Cmcm), moving the atoms mostly along c, with 92% of its kinetic energy on Cs, which may be the fit's error or a real instability.", "With the imaginary modes simply left out, phono3py gives 0.66 W/(m K) at 600 K, as a mean over directions, with principal values from 0.44 to 1.0. That is by relaxation times and tunnelling, and without four-phonon scattering. It may be far off, and counts as no value. In our test in DFT, five real crystals with modes of up to 110i cm⁻¹ came out at 0.3 to 1.9 times their measured conductivities.", "In its harmonic spectrum, by frozen waves, a mode at Γ or on the zone's boundary is too soft, beside the calculation's noise, to be sure of its frequency or that it's real.", "The remaining notes are on the crystal's structure and ground state.", "The crystal's relaxation began in space group Cmc2_1 with 12 atoms in the primitive cell, and ended within 0.03 Å of the higher symmetry of space group Cmcm."]}, "run_times": {"this_property": ["Drawing of randomly displaced supercells: 2 s on 4 vCPUs (AMD EPYC).", "r²SCAN single point, 52 runs: from 7 s (60 atoms, 4 k-points) to 20 s (60 atoms, 2×2×2 k-mesh) on 16 vCPUs, summing to 9.6 min.", "r²SCAN single point, 70 runs: from 14 s (36 atoms, 4 k-points) to 30 s (36 atoms, 2×2×2 k-mesh) on 4 vCPUs (AMD EPYC), summing to 27 min.", "r²SCAN DFPT permittivity and Born charges with their ground state (12 atoms, 72 k-points, further k-points of its own for the field's response): 18 s on 16 vCPUs (AMD EPYC).", "phono3py, harmonic phonons, after a fit of force constants to given forces (12 atoms, 770 q-points): 53 s on 16 vCPUs (AMD EPYC).", "phono3py, phonon Boltzmann transport by relaxation times with three-phonon scattering, after a fit of force constants to given forces (12 atoms, 770 q-points): 3.9 min on 16 vCPUs (AMD EPYC).", "Together these used 5.7 vCPU-hours."]}}